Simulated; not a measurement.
{"formula": "Y3Sn5Bi2", "space_group": "Cmmm", "property": "optical response and colour of a metal", "method": {"name": "r²SCAN+rVV10", "program": "dft", "known_error": "In our tests on 21 metals, its reflectance near 633 nm missed the measured one by 4 percentage points in the median, but by 19 to 28 in copper, TiN and AuAl₂, and in an earlier test by 38 in VN."}, "notes": ["The spectrum is that of independent particles, without local fields or spin–orbit coupling. The free electrons' damping isn't calculated, but taken as 0.1 eV. The transitions between bands are smeared by 0.1 eV, and their lifetimes, which would smooth peaks and dips, are left out.", "A reflectance is a flat surface's at normal incidence, and the colour is that of its mirror reflection in daylight. They and ε are means over polarisations. The film is free-standing and has that mean ε, and the sunlight is AM1.5G. The sphere is far smaller than the wavelength, and a value for a range is a mean over photon energy.", "The lowest plasmon is taken as the first energy at which ε₁ rises through zero with an ε₂ under 2, or under 5 if that zero is sharp. The strongest peak of energy loss can lie far higher. Over 8 eV ε₁ often grazes zero, so the plasmon can be many eV wide, and another zero could have counted. Its energy hasn't been tested against measurement."], "values": {"unscreened_plasma_energy_of_free_electrons_eV": 4.3, "least_unscreened_plasma_energy_over_polarisations_eV": 2.75, "polarisation_of_plasmon_and_onset": "along a", "lowest_plasmon_eV": 13.77, "interband_onset_eV": null, "reflectance_percent": {"450 nm": 64, "550 nm": 64, "633 nm": 65, "650 nm": 66}, "permittivity_at_633_nm": {"ε1": -9.1, "ε2": 24}, "interband_ε2": {"0.5 eV": 120, "0.75 eV": 75, "1 eV": 50, "1.25 eV": 38, "1.5 eV": 29, "2 eV": 23, "3 eV": 13, "5 eV": 6.6}, "plasmonic_quality_−ε1/ε2_at_633_nm": 0.38, "colour_CIELAB": {"L*": 84, "a*": 1, "b*": 0, "C*": 1}, "sunlight_absorbed_by_an_opaque_piece_percent": 31, "daylight_through_a_10_nm_film_percent": 18, "width_of_hyperbolic_range_eV": 0.0, "absorption_of_a_small_sphere_in_water_um2_per_um3": {"400 to 700 nm": 13, "700 to 1350 nm": 3.5}, "mean_interband_ε2_from_800_to_2500_nm": 57}, "structure": {"cell": {"a": 4.51, "b": 26.734, "c": 4.456}, "sites": [["Y", "2a", 0, 0, 0], ["Y", "4j", 0, 0.3107, 0.5], ["Sn", "2c", 0.5, 0, 0.5], ["Sn", "4i", 0, 0.2129, 0], ["Sn", "4i", 0, 0.4036, 0], ["Bi", "4j", 0, 0.0961, 0.5]], "relaxed_in": "r²SCAN+rVV10", "starting_structure": "a calculated one, made by putting other elements into a structure from the Materials Project or the Crystallography Open Database and relaxing it with the learned potential PET-OMat"}, "ground_state": {"method": "r²SCAN+rVV10", "program": "dft", "energy_above_hull_meV_per_atom": 93, "magnetic_order": "none"}, "notes_on_the_results": {"notes": ["The free electrons' plasma energy is 4.30 eV (5.3 along a, 2.8 along b and 4.4 along c). The plasmon is given for light polarised along a, where the crystal conducts best. With the transitions between bands, the lowest plasmon lies at 13.77 eV, where that polarisation's ε₁ rises through zero and ε₂, with the free electrons' part, is 0.24.", "For light polarised along a, the ε₂ of the transitions between bands is already over 1 at 0.3 eV, the lowest energy that is looked at, so no onset is given. A clear window, in which it stays under 1 just above the plasmon, is looked for only where the plasmon lies under 5 eV.", "At 633 nm, depending on the polarisation, it reflects 67% along a, 61% along b and 69% along c, a contrast of 8 points.", "The absorption of a small sphere of it in water has no strong, clear peak between 0.5 and 5 eV, but rises to 76 μm² per μm³ by 5 eV. The sphere's plasmon needs ε₁ near −3.5 and a small ε₂.", "From 1.01 eV to 1.70 eV, ε₁ is negative for one polarisation and positive for another, and that is the widest of several such stretches. But to count as hyperbolic it has to be larger in size than ε₂ in both, and no such range is 0.05 eV wide. Within that stretch it comes nearest at 1.16 eV, where ε is −40 + 43i along a, 4.9 + 42i along b and −29 + 42i along c."]}, "run_times": {"this_property": ["r²SCAN+rVV10 single point with independent-particle optics (10 atoms, 240 k-points, 159 bands, k·p interpolation between the k-points): 4.7 min on 4 vCPUs (Intel Xeon)."]}}